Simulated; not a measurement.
{"formula": "CaSn(SO4)3", "space_group": "R3c", "property": "effective masses", "method": {"name": "r²SCAN without spin–orbit coupling or phonons, as the bare bands' conductivity masses, averaged over each edge's carriers at 300 K", "program": "The DFT code and BoltzTraP2 26.3.1", "known_error": "We have no test on bands as narrow as its holes', whose masses depend strongly on the functional, and whose real carriers often hop as small polarons, while in our tests the electrons' masses of 12 semiconductors were 8% off HSE06's."}, "notes": ["A carrier's mass is the harmonic mean over directions.", "The distance to the next band is the least at one k-point, among the states within 0.1 eV of the edge.", "The remaining notes are on the crystal's structure and ground state.", "The gap in r²SCAN is typically 20 to 30% too narrow, by our tests."], "caution": "The crystal's structure or ground state is in some doubt; see the notes after the results.", "structure": {"cell": {"a": 8.771, "c": 23.347}, "sites": [["Ca", "6a", 0, 0, -0.0019], ["Sn", "6a", 0, 0, 0.2083], ["S", "18b", 0.0803, 0.3644, 0.2786], ["O", "18b", 0.101, 0.2096, 0.2628], ["O", "18b", 0.0703, 0.4294, 0.6322], ["O", "18b", 0.1308, 0.4866, 0.2315], ["O", "18b", 0.2111, 0.4408, 0.3277]], "relaxed_in": "r²SCAN", "starting_structure": "a calculated one from the Materials Project"}, "values": {"electron_mass_mₑ": 0.47, "electron_masses_by_direction_mₑ": {"in the ab plane": 0.51, "along c": 0.4}, "electron_density_of_states_mass_mₑ": 0.46, "effective_density_of_conduction_states_at_300_K_per_cm3": 7.9e+18, "conduction_bottom_at": "Γ", "distance_to_the_next_conduction_band_eV": 2.56, "hole_mass_mₑ": 12, "hole_masses_by_direction_mₑ": {"in the ab plane": 22, "along c": 6.4}, "hole_density_of_states_mass_mₑ": 13, "effective_density_of_valence_states_at_300_K_per_cm3": 1.2e+21, "valence_top_at": "Γ", "distance_to_the_next_valence_band_eV": 0.0}, "ground_state": {"method": "r²SCAN", "program": "dft", "energy_above_hull_meV_per_atom": 0, "magnetic_order": "none"}, "notes_on_the_results": {"notes": ["Two bands meet at the valence top, to within 5 meV.", "The remaining notes are on the crystal's structure and ground state.", "The crystal's relaxation moved far from the starting structure."]}, "run_times": {"this_property": ["r²SCAN single point with band energies, 6 runs (34 atoms, 25 k-points): from 21 s (bands at 17 k-points) to 2.7 min (bands at 320 k-points) on 16 vCPUs (AMD EPYC), summing to 6.8 min.", "BoltzTraP2, band interpolation and Boltzmann transport (34 atoms, 12 bands, 180 irreducible k-points): 6 s on 4 vCPUs (AMD EPYC).", "Together these used 1.8 vCPU-hours."]}}